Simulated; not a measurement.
{"formula": "GdCuW2O8", "space_group": "P-1", "property": "band gap", "method": {"name": "HSE06, without phonons or spin–orbit coupling, but for the values that name the coupling", "program": "dft", "known_error": "In our tests on 25 oxides of early transition metals to which it gave 2 to 4 eV, HSE06 missed the measured gap, mostly an edge of absorption, by 0.4 eV on average, and was usually too wide."}, "notes": ["The least direct gap is taken within one spin.", "HSE06's band edges were sought on its k-mesh, at points where the ground state's bands lie at or near their edges, and where its own levels pointed to a narrower gap. So a place that symmetry doesn't fix is usually taken from those bands, and is only rough.", "That is with the moments along c, and is only an estimate, since a magnet's band edges may be other states in the two methods.", "Coordinates of k are in the reciprocal axes of the conventional cell.", "The remaining notes are on the crystal's structure and ground state.", "r²SCAN binds monovalent Cu in oxides too weakly against divalent Cu and the metal, by about 0.1 eV for each Cu atom in our test against measurement. So it makes Cu₂O unstable against CuO and Cu, though the real one is stable.", "r²SCAN can choose the wrong magnetic order, or give one to a crystal that really has none."], "caution": "The crystal's structure or ground state is in some doubt; see the notes after the results.", "values": {"band_gap_eV": 2.74, "gap_type": "indirect", "valence_top_at": "zone-boundary point k = (0, 0.5, −0.5)", "conduction_bottom_at": "zone-boundary point k = (0, 0, 0.5)", "least_direct_gap_eV": 2.79, "least_direct_gap_at": "near k = (0, 0.17, −0.57)", "band_gap_with_spin_orbit_eV": 2.69}, "structure": {"cell": {"a": 7.018, "b": 7.282, "c": 7.394, "alpha": 114.45, "beta": 115.82, "gamma": 90.59}, "sites": [["Gd", "2i", 0.1767, 0.2849, 0.4512], ["Cu", "2i", 0.2735, 0.6835, 0.0588], ["W", "2i", 0.2521, 0.2957, 0.0189], ["W", "2i", 0.3524, 0.8926, 0.7055], ["O", "2i", 0.0304, 0.3072, 0.0822], ["O", "2i", 0.1363, 0.9845, 0.8017], ["O", "2i", 0.172, 0.3351, 0.7756], ["O", "2i", 0.1807, 0.6349, 0.558], ["O", "2i", 0.2868, 0.9821, 0.504], ["O", "2i", 0.3842, 0.1827, 0.2616], ["O", "2i", 0.4489, 0.5432, 0.2419], ["O", "2i", 0.4845, 0.8288, 0.0171]], "relaxed_in": "r²SCAN", "starting_structure": "a measured one from the Crystallography Open Database"}, "ground_state": {"method": "r²SCAN", "program": "dft", "energy_above_hull_meV_per_atom": 21, "band_gap_eV": 1.54, "band_gap_with_spin_orbit_eV": 1.48, "magnetic_order": "ferromagnetic", "kind_of_order_is_decided_in_this_method": false}, "notes_on_the_results": {"notes": ["Both edges belong to the majority spin.", "The gap with spin–orbit coupling is HSE06's, less the 0.05 eV that the coupling takes from the gap in r²SCAN on this structure.", "The remaining notes are on the crystal's structure and ground state.", "The magnetic order is undecided, since the lowest states are too close to rank with confidence."]}, "run_times": {"this_property": ["HSE06 single point with band energies (24 atoms, 3×3×3 k-mesh, bands at 10 k-points, spin-polarised): 1.9 min on 16 vCPUs (AMD EPYC)."]}}